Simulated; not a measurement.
{"formula": "SrCuNpS3", "space_group": "Cmcm", "property": "magnetic ground state among collinear orders", "method": {"name": "r²SCAN", "program": "dft", "known_error": "On compounds of Ce, Yb and the actinides in our tests, it told rightly whether a magnet has a net moment or is an antiferromagnet in 29 of 41, and gave moments to 30 of 43 that have no magnetic order."}, "notes": ["The moments are spins alone, and a site's is that within a sphere whose radius is about 0.4 of its atom's shortest bond.", "A partly filled 5f shell has several states in r²SCAN, and a calculation can end in one that is up to 0.1 eV per atom above the lowest, with another gap and another ranking of the magnetic orders.", "The moments on neptunium are the spins alone, without the orbital moment, which opposes the spin and is usually as large or larger. The real moments on neptunium, and their order, may be quite different, or they may vanish.", "r²SCAN puts the filled 5f levels of neptunium too high and the empty ones too low, so the real gap may be much wider than r²SCAN's."], "caution": "Some of these results are doubtful; see the notes after them.", "values": {"magnetic_order": "ferromagnetic", "kind_of_order_is_decided_in_this_method": false, "net_moment_μB_per_formula_unit": 4.0, "magnetisation_T": 0.34, "site_moments_μB": {"Np": 3.64}, "list_of_orders": [{"order": "spins opposed in none of the Np–Np pairs at 4.00 Å, none at 5.27 Å and all at 6.80 Å", "energy_meV_per_magnetic_atom": -0.1}, {"order": "parallel spins", "energy_meV_per_magnetic_atom": 0}, {"order": "spins opposed in none of the Np–Np pairs at 4.00 Å, half at 5.27 Å and all at 6.80 Å", "energy_meV_per_magnetic_atom": 3.0}, {"order": "spins opposed in none of the Np–Np pairs at 4.00 Å, half at 5.27 Å and none at 6.80 Å", "energy_meV_per_magnetic_atom": 3.2}, {"order": "spins opposed in all of the Np–Np pairs at 4.00 Å, none at 5.27 Å and half at 6.80 Å", "energy_meV_per_magnetic_atom": 11.1}]}, "structure": {"cell": {"a": 3.996, "b": 12.998, "c": 10.537}, "sites": [["Sr", "4c", 0, 0.2518, 0.25], ["Cu", "4c", 0, 0.5275, 0.25], ["Np", "4a", 0, 0, 0], ["S", "4c", 0, 0.9245, 0.25], ["S", "8f", 0, 0.3616, 0.577]], "relaxed_in": "r²SCAN", "starting_structure": "a calculated one from the Alexandria database"}, "ground_state": {"method": "r²SCAN", "program": "dft", "energy_above_hull_meV_per_atom": null}, "notes_on_the_results": {"notes": ["By their coarse meshes of k-points, the list's energies can be several meV off.", "The magnetic order is undecided, since the lowest states are too close to rank with confidence. One of them has opposed spins and no net moment, and the values are for another.", "No state is clearly lower than this one, of those found from 12 collinear starts. The list's distances and energies, per Np, are from rougher runs with fewer k-points, on the structure relaxed from parallel spins. With the full k-points, and relaxed only where that promised a gain, the best other state lies 0.1 meV per Np lower. That is so slight that parallel spins are shown by convention. The gap depends on the order: in r²SCAN and on the same k-points, another state, with opposed spins and no net moment, has a gap that is 0.20 eV wider. The list leaves out further states.", "An order of the f orbitals shifts atoms by up to 0.03 Å, which is averaged out in the structure that is given.", "The f electrons can settle in several states here, and a plain start needn't reach the lowest. So after a first relaxation and search of the magnetic orders, the DFT code searched for it, on coarse settings and with no symmetry imposed. The r²SCAN structure and order were then found again, starting from that search's orbitals, which have less symmetry than the structure that is given, as the final ones may. A lower state may still exist, as in a larger cell. The starts and orders that this record tells of are the second search's. Each search of the orbitals was also tried with a negligible U, of 10⁻⁶ eV, which can change where it ends. The crystal isn't compared with competing phases, since their orbitals weren't searched in that way. The ground state wasn't run with spin–orbit coupling."]}}